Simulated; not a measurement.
{"what": "the Hf 4f XPS line, atom by atom", "series": ["the Hf 4f line in this stack, by the atom's bonds and depth, with typical atoms of the commonest and the most unlike bondings"], "stack": "amorphous HfO₂ on amorphous SiO₂ (model 2)", "model": "The clean cell has 225 atoms and is 11.0 × 11.0 Å in the plane. It repeats 12 Å of amorphous HfO₂ and 13 Å of amorphous SiO₂, with no vacuum. The periodic stack has 12 Å of amorphous HfO₂ and 13 Å of amorphous SiO₂, with two abrupt interfaces and no hydrogen. Both glasses were melted and quenched together, with walls to keep their cations from mixing, on the learned potential NEP89, and then annealed on the learned potential PET-MAD, while a restraint kept the layers from polarising along the normal. This one was chosen from 12 that r²SCAN relaxed, by their energies, gaps, built-in fields and odd coordinations. r²SCAN aged it by keeping whichever of 630 local disturbances lowered it, and relaxed its atoms and its period at a fixed area. It is one model of many possible local structures.", "method": "XPS binding energies by ΔSCF in VASP 6.6.1, with plane waves to 420 eV and PAW potentials, in the screened hybrid HSE06, the meta-GGA r²SCAN and the GGA PBEsol, each self-consistent. A binding energy is the total energy with one core electron taken from one atom, less the ground state's, with the atoms held. The valence electrons relax about the hole. The hole is spherical and has no spin, and the other core electrons are frozen, so there are no multiplets, spin–orbit splittings, satellites or widths. The structures were relaxed beforehand in our DFT code's HSE06. The runs have the one k-point (¼, ¼, ¼). The electron leaves the cell, and the hole's periodic images are removed by this study's own solution of Komsa and Pasquarello's model, with the layers' calculated optical permittivities. That leaves a lone hole at its nearest interface, with the thick layer on each side going on for ever, and with any layer of under 8.5 Å between them as it is. No layer has free carriers. The PAW files are Hf_sv_GW, O and Si_GW. VASP's warning from BRMIX comes once, as a charged cell's run starts from neutral atoms' densities, and is harmless there. Where mixing didn't settle, a run went on by direct minimisation, and any error from FEXCP is that first try's.", "known_errors": "Against measurements, this study's HSE06 values (r²SCAN's at metals) were off on average by 0.32 eV (28.4%) in 55 shifts of atoms at interfaces or defects (with the right sign in 50 of the 51 of 0.3 eV or more), 0.33 eV (12.1%) in 16 shifts between layers (with the right sign in 16 of the 16 of 0.3 eV or more) and 0.42 eV (42% of a typical shift of 1 eV) in 38 lines counted from another element's or from a metal's Fermi level. Our marks are 25% with nine right signs in ten for each of the first two groups, and 0.5 eV for the third. By those, the first misses. Without GeO₂'s values, whose miss led us to change Ge's PAW file, the first group was 0.29 eV (26.6%) off, and the first misses. 49 more measured values have no calculated one. A measured peak's assignment to a bonding is itself often inferred, and some were measured on another shell, as Ga's and Ge's 3d. As a test of the frozen core, HSE06's shifts between gas molecules were set against all-electron ΔSCF in PySCF: Hf 4f was, on average over 3 shifts, 0.29 eV (21%) too large. In r²SCAN, a cell of twice the area moved six shifts in three clean stacks by up to 0.04 eV (4% of a shift of 1 eV), and a 4 × 4 mesh of k-points by up to 0.01. A shift between two layers includes this model's interface dipole. Its error can only be judged from the band offsets, which have the functional's own error too. In our DFT code's HSE06 its barrier for holes from amorphous HfO₂ into amorphous SiO₂, as a mean over its interfaces, is 0.30 eV (30%) under the median of 2 laboratories' measurements.", "conventions": "A shift is positive where the binding energy is higher, and counts from a layer's mean line in the clean stack: Hf 4f from that of the amorphous HfO₂. A mean line is that of the layer's regular inner atoms, with their mean initial state and the mean screening of up to three of them. A shift's initial-state part is that of the core's Kohn–Sham level in the ground state, and its final-state part is the rest, which comes from how the hole is screened. Each binding energy is calculated as a difference from the same line in a gas. A shift uses no measured value. The valence edge of amorphous HfO₂ is its bulk's, at the layer's middle in the clean stack, in each functional's own bands, and a crystal's includes spin–orbit coupling. Its distance from this cell's last filled level is our DFT code's, with r²SCAN's for PBEsol. A measurement from the Fermi level is higher by that level's height over the edge. An IAO charge is an atom's charge in our DFT code's intrinsic atomic orbitals, in HSE06, without the hole. Atoms keep their numbers in the clean stack. A depth counts from the plane that divides two layers, which an interface's own atoms can lie on either side of. Interface 1 is amorphous HfO₂ under amorphous SiO₂. Interface 2 is amorphous HfO₂ over amorphous SiO₂.", "mean_lines": [{"line": "Hf 4f", "layer": "amorphous HfO₂", "inner_atoms": 22, "of_which_a_hole_counts_in_the_mean": 3, "shift_eV": "the zero", "Hf 4f binding energy from the valence edge of amorphous HfO₂, less that of gaseous HfF₄ from the vacuum, eV": {"HSE06": -11.56, "r²SCAN": -10.77, "PBEsol": -10.49}, "standard_deviation_of_their_initial_state_shifts_in_PBEsol_eV": 0.29, "slope_of_the_layer's_initial_state_shifts_along_z_in_PBEsol_eV_per_nm": 0.09, "part of the line that is screening by the other layers, in the continuum model, eV": 0.05}], "atoms_with_a_hole": [{"atom": "Hf19", "place": "6.1 Å into the amorphous HfO₂ from interface 1", "bonds_angstrom": {"O177": 1.952, "O167": 1.973, "O85": 1.977, "O94": 2.058, "O210": 2.098}, "iao_charge": 1.53, "Hf 4f shift, eV": {"HSE06": -0.45, "r²SCAN": -0.45, "PBEsol": -0.41}, "parts_of_PBEsol's_shift_eV": {"initial_state": -0.48, "final_state": 0.07}}, {"atom": "Hf2", "place": "0.6 Å into the amorphous HfO₂ from interface 1", "bonds_angstrom": {"O65": 1.989, "O183": 2.101, "O104": 2.106, "O215": 2.114, "O107": 2.196, "O86": 2.294, "O82": 2.453}, "iao_charge": 1.6, "Hf 4f shift, eV": {"HSE06": 0.45, "r²SCAN": 0.45, "PBEsol": 0.42}, "parts_of_PBEsol's_shift_eV": {"initial_state": 0.27, "final_state": 0.15}}, {"atom": "Hf40", "place": "0.7 Å into the amorphous HfO₂ from interface 2", "bonds_angstrom": {"O225": 1.924, "O163": 2.032, "O112": 2.066, "O165": 2.088, "O179": 2.113, "O46": 2.386}, "iao_charge": 1.58, "Hf 4f shift, eV": {"HSE06": 0.06, "r²SCAN": 0.06, "PBEsol": 0.07}, "parts_of_PBEsol's_shift_eV": {"initial_state": -0.19, "final_state": 0.26}}, {"atom": "Hf9", "place": "1.3 Å into the amorphous HfO₂ from interface 2", "bonds_angstrom": {"O219": 1.911, "O99": 1.934, "O56": 2.012, "O74": 2.036, "O103": 2.376}, "iao_charge": 1.62, "Hf 4f shift, eV": {"HSE06": 0.18, "r²SCAN": 0.17, "PBEsol": 0.2}, "parts_of_PBEsol's_shift_eV": {"initial_state": -0.04, "final_state": 0.24}}, {"atom": "Hf6", "place": "3.4 Å into the amorphous HfO₂ from interface 2", "bonds_angstrom": {"O44": 1.996, "O222": 2.005, "O74": 2.017, "O58": 2.127, "O103": 2.212, "O100": 2.471}, "iao_charge": 1.59, "Hf 4f shift, eV": {"HSE06": 0.49, "r²SCAN": 0.46, "PBEsol": 0.45}, "parts_of_PBEsol's_shift_eV": {"initial_state": 0.42, "final_state": 0.03}}, {"atom": "Hf17", "place": "4.0 Å into the amorphous HfO₂ from interface 2", "bonds_angstrom": {"O219": 1.966, "O55": 2.028, "O201": 2.084, "O83": 2.099, "O98": 2.1, "O101": 2.154}, "iao_charge": 1.52, "Hf 4f shift, eV": {"HSE06": -0.34, "r²SCAN": -0.32, "PBEsol": -0.3}, "parts_of_PBEsol's_shift_eV": {"initial_state": -0.39, "final_state": 0.09}}, {"atom": "Hf23", "place": "5.4 Å into the amorphous HfO₂ from interface 2", "bonds_angstrom": {"O75": 2.037, "O114": 2.053, "O95": 2.065, "O190": 2.241, "O53": 2.245, "O184": 2.25, "O177": 2.357}, "iao_charge": 1.57, "Hf 4f shift, eV": {"HSE06": 0.29, "r²SCAN": 0.28, "PBEsol": 0.25}, "parts_of_PBEsol's_shift_eV": {"initial_state": 0.3, "final_state": -0.05}}, {"atom": "Hf39", "place": "6.0 Å into the amorphous HfO₂ from interface 2", "bonds_angstrom": {"O173": 2.075, "O44": 2.079, "O210": 2.092, "O114": 2.112, "O158": 2.125, "O85": 2.138, "O208": 2.422}, "iao_charge": 1.53, "Hf 4f shift, eV": {"HSE06": -0.08, "r²SCAN": -0.06, "PBEsol": -0.07}, "parts_of_PBEsol's_shift_eV": {"initial_state": -0.05, "final_state": -0.02}}, {"atom": "Hf29", "place": "6.1 Å into the amorphous HfO₂ from interface 2", "bonds_angstrom": {"O58": 2.01, "O64": 2.048, "O221": 2.078, "O80": 2.081, "O83": 2.113, "O117": 2.299}, "iao_charge": 1.57, "Hf 4f shift, eV": {"HSE06": 0.15, "r²SCAN": 0.14, "PBEsol": 0.12}, "parts_of_PBEsol's_shift_eV": {"initial_state": 0.1, "final_state": 0.02}}], "agreement_of_the_functionals_on_those_shifts": {"margin": 0.1, "all methods": {"on_each_atom's_sign": {"agree": 7, "disagree": 0, "too_close_to_tell": 2}, "on_each_pair's_order": {"agree": 32, "disagree": 0, "too_close_to_tell": 4}}, "r²SCAN against HSE06": {"on_each_atom's_sign": {"agree": 7, "disagree": 0, "too_close_to_tell": 2}, "on_each_pair's_order": {"agree": 33, "disagree": 0, "too_close_to_tell": 3}, "mean_difference": -0.00222, "mean_absolute_difference_as_percent_of_the_mean_size": 4.0, "mean_absolute_difference_in_changes_between_atoms_as_percent_of_their_mean_size": 4.6}, "PBEsol against HSE06": {"on_each_atom's_sign": {"agree": 7, "disagree": 0, "too_close_to_tell": 2}, "on_each_pair's_order": {"agree": 32, "disagree": 0, "too_close_to_tell": 4}, "mean_difference": -0.00222, "mean_absolute_difference_as_percent_of_the_mean_size": 10.4, "mean_absolute_difference_in_changes_between_atoms_as_percent_of_their_mean_size": 10.0}}, "PBEsol's initial-state shifts of all the Hf atoms, with no hole": [{"layer": "amorphous HfO₂", "bonded_to": "five O", "atoms": 3, "mean_eV": -0.23, "range_eV": [-0.48, -0.04]}, {"layer": "amorphous HfO₂", "bonded_to": "six O", "atoms": 20, "mean_eV": -0.02, "range_eV": [-0.63, 0.42]}, {"layer": "amorphous HfO₂", "bonded_to": "seven O", "atoms": 17, "mean_eV": 0.05, "range_eV": [-0.51, 0.71]}], "median minutes for one hole on 32 CPUs, with each functional starting from the last one's orbitals": {"PBEsol": 8.0, "r²SCAN": 4.6, "HSE06": 26.4}, "run_times": ["single points of the ground state in VASP, in PBEsol, then r²SCAN, then HSE06 (225 atoms): 4,154 s on 32 vCPUs (AMD EPYC).", "single points with a core hole in VASP, in PBEsol, then r²SCAN, then HSE06, 9 runs (225 atoms): 1,847 to 3,912 s each on 32 vCPUs (AMD EPYC, Intel Xeon)."]}